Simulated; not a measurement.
{"material": "amorphous SiO₂/largely crystalline HfO₂ with an oxide layer of 50% Li and 50% Sr", "family": "dipole layers between amorphous silica and largely crystalline hafnia", "design": {"dopant": "Sr", "codopant": "Li", "share": 50}, "added_cations_1e14_per_cm2": {"Li": 3.63, "Sr": 3.63}, "method": "Learned potentials made this structure. NEP89 quenched the two films, and PET-MAD relaxed them, and then, with every mass set to 25 u, melted the middle of the stack at 5000 K, held it at 3200 K for 4.5 ps, cooled it to 1400 K in 9 ps and then to 100 K, and relaxed it. r²SCAN at 500 eV (PAW, Γ point, dipole correction) then relaxed it for up to 12 steps, towards 0.12 eV/Å. Atoms tagged 0 stayed where the potentials put them, and those tagged 2 moved as one body. The undoped stacks' and crystalline oxides' values were calculated beforehand in the DFT code, with the same PAW files. A threshold shift is the vacuum step of a blank, which is the same stack with a layer of HfO₂, less this stack's.", "check_against_measurements": "This method missed its check: for six elements, differences between mean shifts were 0.32 V off, where 0.25 was allowed and predicting no change gives 0.44. That supports a large change's direction, and not its size. The other quantities are unchecked. No measured shift was compared for Li. Measured with Sr alone, in other stacks: the most negative of five caps of unknown dose (Kirsch et al., Applied Physics Letters, 2008), whose shifts were 0.25 to 0.6 V in size (Sivasubramani et al., VLSI Symposium 2007).", "limits": "There is no silicon channel, gate metal or fixed charge, and the layer was put at the interface by hand. The potentials have no explicit long-range electrostatics. PET-MAD's energies favour large dipoles more than r²SCAN's do, so it probably exaggerates differences between layers. The slab's free faces can set its gap. The melt's height is fixed by an assumed volume for each oxide, which the added thickness mostly repeats.", "note": "This is one small glass. Its step scatters from glass to glass by 0.6 to 1.2 V, depending on the layer, so only the mean of many is a prediction. A state's shares are as the DFT code divides it among the atoms, and another division would give other shares.", "zero_of_the_shifts": "The blank only adds HfO₂ to HfO₂, which should shift nothing, yet its vacuum step lies 0.26 ± 0.05 V from that of the stack with no layer, for an unknown cause. So the zero of these shifts is unsure by about that much, and those from the blank were mostly more negative than the measured ones.", "threshold_shift_of_all_cells_V": {"mean": -0.884, "standard_error": 0.082, "cells": 128, "mean_from_the_stack_with_no_layer": -0.619}, "r2SCAN": {"vacuum_step_hafnia_less_silica_eV": -0.258, "slab_gap_eV": 4.06, "highest_filled_state_shares": {"O": 0.96, "Si": 0.0, "Hf": 0.03, "Sr": 0.01, "Li": 0.0}, "lowest_empty_state_shares": {"O": 0.62, "Si": 0.25, "Hf": 0.07, "Sr": 0.04, "Li": 0.03}, "threshold_shift_V": -1.262, "largest_force_left_eV_per_angstrom": 0.114, "dopants": {"Li": {"effective_coordination_number": 2.96, "oxygen_bond_angstrom": 1.999, "share_of_its_oxygens_on_Si": 0.38, "share_of_its_oxygens_on_Hf": 0.62}, "Sr": {"effective_coordination_number": 4.8, "oxygen_bond_angstrom": 2.521, "share_of_its_oxygens_on_Si": 0.56, "share_of_its_oxygens_on_Hf": 0.61}}, "Si_O_Si_bridges": 41, "oxygens_on_one_Si": 14, "O_O_bonds": 0}, "structure_from_the_learned_potentials": {"cell_angstrom": [10.5, 10.5, 29.0], "elements": "O Si O Si O O O Si O O Si Si O O Si Si O Si O Si O O O O O O Si O O Si Si O Si O O O O O O O O O Si O Si Si Si Si O O O O O O O O Si Si O O O O Si Si O O Si O O O O Si O O Hf O Hf O O O O O O O Hf Hf O Hf O O O O O O O O O O O Hf O Hf O O O Hf Hf O Hf O Hf O O O O Hf O O O O O Hf Hf Hf O Hf O Hf O O O O O Hf Hf O Hf Hf Hf O Hf O Hf O O Sr Li O Li O O Sr Li Li Sr Sr O O", "tags": "10011010111001110001011000111001110010000001100101111000100010110011111012112111111111122212211122222221211122212221212122211111222121122221112211111111111111", "positions_angstrom": [[3.289, 9.836, 12.525], [8.084, 5.656, 6.889], [2.458, 1.23, 8.085], [10.047, 1.487, 13.634], [3.964, 5.825, 10.116], [4.621, 7.228, 5.794], [2.615, 3.252, 10.105], [8.967, 0.831, 7.473], [2.338, 4.897, 11.994], [5.054, 8.435, 10.871], [2.198, 10.374, 13.772], [7.81, 8.662, 7.09], [7.625, 8.585, 8.723], [8.434, 7.12, 10.749], [3.426, 4.485, 10.873], [6.332, 9.038, 9.88], [8.011, 5.58, 8.517], [2.859, 3.557, 6.056], [8.404, 7.239, 6.562], [1.965, 6.461, 12.367], [5.014, 1.647, 7.531], [0.709, 6.513, 13.324], [7.205, 3.252, 12.024], [6.356, 9.006, 6.458], [0.539, 3.223, 8.253], [4.599, 8.04, 8.257], [5.811, 2.653, 11.358], [5.278, 4.868, 15.218], [2.694, 3.768, 15.564], [5.016, 5.669, 6.208], [3.93, 6.607, 8.683], [7.307, 9.49, 11.1], [1.217, 7.414, 9.479], [3.25, 5.351, 17.618], [9.648, 1.973, 6.524], [4.716, 5.544, 7.786], [1.306, 0.907, 10.469], [10.43, 6.488, 9.241], [6.643, 5.344, 6.124], [5.637, 10.237, 9.047], [2.336, 6.854, 8.441], [2.965, 3.714, 7.667], [6.07, 1.26, 8.678], [8.599, 5.056, 13.26], [2.064, 4.907, 16.575], [10.417, 3.417, 6.734], [4.815, 8.59, 6.728], [8.644, 8.601, 11.458], [9.85, 0.458, 8.767], [9.849, 9.576, 11.074], [5.418, 8.383, 13.565], [5.148, 1.345, 11.915], [1.648, 7.248, 11.004], [3.967, 4.629, 5.461], [7.546, 1.38, 8.031], [0.984, 8.976, 9.333], [4.297, 8.471, 12.422], [3.644, 0.997, 6.943], [3.87, 9.921, 6.513], [9.304, 4.615, 6.504], [4.792, 3.949, 11.575], [1.226, 3.705, 5.752], [9.002, 5.938, 9.776], [8.733, 3.9, 12.136], [8.76, 9.914, 6.685], [3.258, 1.998, 5.696], [0.285, 10.311, 9.928], [3.442, 7.096, 12.735], [6.043, 2.436, 9.772], [9.146, 4.59, 10.7], [8.576, 8.231, 13.01], [2.073, 2.758, 8.619], [5.875, 1.863, 15.131], [3.307, 9.102, 21.717], [6.669, 3.855, 19.248], [8.637, 0.839, 13.941], [1.555, 7.987, 22.003], [1.646, 2.609, 19.902], [7.907, 6.884, 15.54], [1.177, 5.166, 19.556], [0.05, 8.272, 17.98], [6.329, 3.118, 17.475], [2.044, 7.612, 19.783], [2.706, 1.074, 14.723], [1.588, 2.003, 16.223], [1.397, 8.289, 16.25], [1.95, 10.442, 19.286], [10.305, 0.074, 23.106], [8.554, 4.172, 23.532], [5.053, 4.171, 23.539], [0.872, 3.964, 17.222], [8.557, 1.366, 23.481], [1.557, 9.426, 23.53], [9.988, 8.262, 15.493], [1.475, 6.283, 15.989], [5.23, 5.328, 19.498], [10.304, 9.102, 21.716], [8.554, 9.424, 23.532], [5.054, 6.614, 23.482], [3.306, 5.322, 23.108], [10.302, 1.324, 21.521], [3.307, 0.071, 23.108], [1.552, 6.616, 23.475], [10.401, 1.836, 17.903], [1.551, 1.367, 23.478], [0.1, 10.376, 18.33], [0.07, 3.518, 19.138], [8.7, 10.11, 17.415], [6.805, 0.072, 23.108], [3.307, 3.852, 21.717], [8.553, 2.736, 22.006], [8.436, 7.914, 19.833], [6.801, 3.853, 21.718], [3.307, 1.325, 21.526], [5.055, 9.423, 23.535], [4.845, 3.154, 16.077], [6.8, 6.576, 21.526], [3.34, 2.096, 17.415], [6.802, 9.103, 21.716], [8.598, 3.081, 19.802], [10.304, 6.574, 21.522], [8.554, 7.987, 22.006], [6.803, 5.321, 23.11], [9.369, 6.878, 14.177], [7.774, 5.421, 18.671], [8.626, 8.152, 17.113], [5.014, 2.69, 19.935], [3.42, 1.588, 19.348], [1.558, 4.174, 23.532], [3.306, 6.575, 21.524], [5.058, 1.366, 23.484], [1.127, 10.427, 16.675], [8.556, 6.613, 23.476], [3.05, 5.798, 19.592], [3.396, 8.998, 19.078], [10.306, 3.85, 21.716], [5.055, 7.985, 22.007], [1.556, 2.736, 22.004], [10.306, 5.322, 23.105], [4.659, 0.038, 19.236], [6.73, 6.942, 19.389], [4.893, 7.877, 19.907], [5.054, 2.735, 22.008], [6.803, 1.327, 21.524], [9.839, 2.7, 12.429], [6.112, 5.608, 13.23], [0.057, 6.96, 19.587], [6.671, 7.966, 17.674], [0.929, 2.496, 11.308], [0.788, 0.505, 13.143], [0.002, 2.264, 14.989], [5.104, 7.127, 16.076], [6.337, 0.071, 20.082], [3.229, 0.643, 11.085], [8.169, 1.788, 16.265], [6.416, 0.161, 13.535], [2.037, 8.966, 14.517], [3.236, 8.367, 17.23]]}, "structure_after_r2SCAN": {"cell_angstrom": [10.5, 10.5, 29.0], "elements": "O Si O Si O O O Si O O Si Si O O Si Si O Si O Si O O O O O O Si O O Si Si O Si O O O O O O O O O Si O Si Si Si Si O O O O O O O O Si Si O O O O Si Si O O Si O O O O Si O O Hf O Hf O O O O O O O Hf Hf O Hf O O O O O O O O O O O Hf O Hf O O O Hf Hf O Hf O Hf O O O O Hf O O O O O Hf Hf Hf O Hf O Hf O O O O O Hf Hf O Hf Hf Hf O Hf O Hf O O Sr Li O Li O O Sr Li Li Sr Sr O O", "tags": "10011010111001110001011000111001110010000001100101111000100010110011111012112111111111122212211122222221211122212221212122211111222121122221112211111111111111", "positions_angstrom": [[3.477, 9.825, 12.405], [8.084, 5.656, 6.889], [2.458, 1.23, 8.085], [10.346, 1.54, 13.667], [4.002, 5.808, 10.103], [4.621, 7.228, 5.794], [2.675, 3.245, 10.092], [8.967, 0.831, 7.473], [2.429, 4.882, 11.998], [5.181, 8.356, 10.81], [2.458, 10.396, 13.684], [7.81, 8.662, 7.09], [7.625, 8.585, 8.723], [8.459, 7.141, 10.762], [3.5, 4.463, 10.869], [6.397, 9.052, 9.873], [8.011, 5.58, 8.517], [2.859, 3.557, 6.056], [8.404, 7.239, 6.562], [2.075, 6.453, 12.374], [5.014, 1.647, 7.531], [0.875, 6.488, 13.395], [7.329, 3.275, 12.007], [6.356, 9.006, 6.458], [0.539, 3.223, 8.253], [4.599, 8.04, 8.257], [5.927, 2.642, 11.387], [5.776, 4.812, 15.138], [3.238, 3.701, 15.516], [5.016, 5.669, 6.208], [3.93, 6.607, 8.683], [7.382, 9.524, 11.086], [1.222, 7.412, 9.494], [3.923, 5.229, 17.576], [9.648, 1.973, 6.524], [4.716, 5.544, 7.786], [1.345, 0.95, 10.388], [10.43, 6.488, 9.241], [6.643, 5.344, 6.124], [5.637, 10.237, 9.047], [2.336, 6.854, 8.441], [2.965, 3.714, 7.667], [6.07, 1.26, 8.678], [8.722, 5.121, 13.244], [2.693, 4.87, 16.54], [10.417, 3.417, 6.734], [4.815, 8.59, 6.728], [8.708, 8.627, 11.471], [9.85, 0.458, 8.767], [9.907, 9.615, 11.089], [5.602, 8.339, 13.471], [5.342, 1.322, 11.992], [1.653, 7.216, 11.014], [3.967, 4.629, 5.461], [7.546, 1.38, 8.031], [0.984, 8.976, 9.333], [4.451, 8.452, 12.368], [3.644, 0.997, 6.943], [3.87, 9.921, 6.513], [9.304, 4.615, 6.504], [4.873, 3.923, 11.563], [1.226, 3.705, 5.752], [9.011, 5.944, 9.784], [8.857, 3.931, 12.163], [8.76, 9.914, 6.685], [3.258, 1.998, 5.696], [0.315, 10.333, 9.915], [3.57, 7.09, 12.642], [6.049, 2.423, 9.783], [9.197, 4.6, 10.693], [8.702, 8.292, 13.036], [2.073, 2.758, 8.619], [6.337, 1.772, 15.17], [3.983, 9.013, 21.675], [7.316, 3.786, 19.205], [8.985, 0.812, 14.003], [2.23, 7.899, 21.961], [2.305, 2.528, 19.862], [8.21, 6.937, 15.636], [1.893, 5.086, 19.555], [0.73, 8.275, 18.0], [6.896, 3.094, 17.437], [2.706, 7.55, 19.752], [3.062, 1.053, 14.617], [2.082, 1.986, 16.193], [1.923, 8.252, 16.204], [2.62, 10.382, 19.252], [10.981, -0.014, 23.063], [9.23, 4.084, 23.49], [5.728, 4.083, 23.497], [1.472, 3.977, 17.208], [9.232, 1.278, 23.438], [2.233, 9.338, 23.487], [10.436, 8.059, 15.604], [2.206, 6.271, 15.937], [5.877, 5.242, 19.508], [10.98, 9.014, 21.674], [9.229, 9.336, 23.489], [5.73, 6.526, 23.44], [3.982, 5.233, 23.066], [10.978, 1.236, 21.479], [3.983, -0.017, 23.066], [2.228, 6.528, 23.432], [11.056, 1.803, 17.881], [2.226, 1.279, 23.436], [0.764, 10.34, 18.352], [0.74, 3.47, 19.123], [9.304, 10.071, 17.557], [7.481, -0.016, 23.066], [3.983, 3.764, 21.675], [9.229, 2.648, 21.964], [9.114, 7.806, 19.696], [7.477, 3.765, 21.676], [3.982, 1.237, 21.484], [5.731, 9.335, 23.493], [5.372, 3.124, 16.073], [7.475, 6.487, 21.484], [3.877, 2.027, 17.363], [7.478, 9.015, 21.674], [9.25, 3.038, 19.75], [10.98, 6.486, 21.479], [9.229, 7.899, 21.963], [7.479, 5.233, 23.068], [9.535, 6.929, 14.208], [8.342, 5.375, 18.541], [9.19, 8.123, 17.31], [5.678, 2.605, 19.884], [4.076, 1.515, 19.291], [2.233, 4.086, 23.489], [3.982, 6.487, 21.482], [5.734, 1.278, 23.442], [1.693, 10.388, 16.65], [9.232, 6.525, 23.433], [3.745, 5.741, 19.568], [4.036, 8.935, 19.004], [10.982, 3.762, 21.674], [5.73, 7.897, 21.964], [2.232, 2.648, 21.962], [10.982, 5.234, 23.062], [5.314, -0.036, 19.154], [7.334, 6.855, 19.382], [5.486, 7.764, 19.865], [5.73, 2.647, 21.966], [7.479, 1.239, 21.482], [10.0, 2.768, 12.486], [6.21, 5.655, 13.072], [0.801, 6.908, 19.557], [7.21, 8.006, 17.774], [1.083, 2.461, 11.386], [1.088, 0.625, 13.048], [0.404, 2.257, 15.013], [5.71, 7.01, 16.162], [6.999, 0.006, 20.012], [3.394, 0.664, 11.04], [8.651, 1.671, 16.343], [6.721, 0.103, 13.56], [2.248, 8.985, 14.395], [3.797, 8.365, 17.144]]}, "run_times": ["melt and quench of 2 cells with the learned potential PET-MAD, 64 runs (158 atoms): 2,682 to 5,552 s each on 4 vCPUs (AMD EPYC, Intel Xeon).", "r²SCAN relaxation, 128 runs (158 atoms): 75 to 1,528 s each on 16 vCPUs (AMD EPYC, Intel Xeon).", "HSE06 single point, 4 runs (158 atoms): 374 to 922 s each on 16 vCPUs (AMD EPYC, Intel Xeon)."]}